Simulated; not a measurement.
{"formula": "CuHfNS", "space_group": "R-3m", "property": "spin–orbit splittings at the band edges", "method": {"name": "r²SCAN with spin–orbit coupling", "program": "dft", "known_error": "In our tests on 11 semiconductors with no atom heavier than tellurium, r²SCAN's split-off energies were typically 5% under the measured ones (in Carrier and Wei, arXiv:cond-mat/0403409), while its gaps are usually too narrow, and its spin splittings have had only one test against measurement (Sakano et al., arXiv:1205.3005)."}, "notes": ["The bands, and so the gap, were made self-consistent with spin–orbit coupling, with no atom moved.", "The crystal has an inversion, which with time reversal keeps every level twofold, so no band's spins are split.", "Coordinates of k are in the reciprocal axes of the conventional cell.", "The remaining notes are on the crystal's structure and ground state.", "r²SCAN puts Cu's and Ag's filled d levels too high, so such a compound's gap is typically 0.6 to 1.1 eV too narrow, and can close."], "values": {"r²SCAN_gap_without_the_coupling_eV": 1.12, "r²SCAN_gap_with_the_coupling_eV": 1.08, "valence_top_at": "zone-boundary point k = (0, 0, 1.5)", "conduction_bottom_at": "near k = (0.32, 0.32, 0)", "valence_spin_splitting_meV": 0, "valence_spin_splitting_coefficient_α_eV_Å": 0, "conduction_spin_splitting_meV": 0, "conduction_spin_splitting_coefficient_α_eV_Å": 0}, "structure": {"cell": {"a": 3.634, "c": 29.394}, "sites": [["Cu", "6c", 0, 0, 0.1908], ["Hf", "6c", 0, 0, 0.377], ["N", "6c", 0, 0, 0.3042], ["S", "6c", 0, 0, 0.1084]], "relaxed_in": "r²SCAN", "starting_structure": "a calculated one from the Alexandria database"}, "ground_state": {"method": "r²SCAN", "program": "dft", "energy_above_hull_meV_per_atom": 58, "magnetic_order": "none"}, "notes_on_the_results": {"notes": ["Without the coupling, neither edge is a threefold level that lies clear of the other bands, so no split-off energy is given."]}, "run_times": {"this_property": ["r²SCAN+SOC single point with band energies (8 atoms, 100 k-points, with a search for the band edges over many further k-points): 22 s on 16 vCPUs (Intel Xeon)."]}}